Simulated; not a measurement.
{"title": "On CaF₂(111), Si(CH₃)₄ hands one CH₃ to one Ca atom, and leaves with one of the surface's halogen atoms", "sort": "barrier of a ligand exchange", "process": "A model of a step in thermal atomic layer etching. Materials and reagents are varied systematically, so this pair needn't be a known or workable etch.", "equation": "F* + Si(CH₃)₄ → CH₃* + SiF(CH₃)₃", "notation": "A star marks what is bound to the surface. Each gas is the one written molecule, though some would condense or form dimers, as those of Al and Ga do strongly.", "surface": "CaF₂(111). The reacting atom is one of the top Ca atoms, chosen for its low coordination. It starts with 7 F as neighbours, of which no F is terminal. Only paths that hand the ligand to that atom were searched.", "series": [{"series": "On fluorides and fluorinated surfaces, Si(CH₃)₄ hands one CH₃ to a metal atom, and leaves with one of the surface's halogen atoms", "what_changes": "the surface", "here": "CaF₂(111)"}, {"series": "On the (111) face of a fluorite difluoride, Si(CH₃)₄ hands one CH₃ to a metal atom, and leaves with one of the surface's halogen atoms", "what_changes": "the compound", "here": "CaF₂"}, {"series": "On CaF₂(111), a reagent hands one CH₃ to one Ca atom, and leaves with one of the surface's halogen atoms", "what_changes": "the reagent", "here": "Si(CH₃)₄"}, {"series": "On CaF₂(111), Si(CH₃)₃L hands one L to one Ca atom, and leaves with one of the surface's halogen atoms", "what_changes": "the ligand L", "here": "CH₃"}, {"series": "On CaF₂(111), SiL₄ hands one L to one Ca atom, and leaves with one of the surface's halogen atoms", "what_changes": "the ligand L", "here": "CH₃"}], "method": {"slab": "The slab was cut from the crystal, at r²SCAN+rVV10's lattice, as a stoichiometric and nonpolar one whose ending the learned potential PET-MAD chose. Both its sides were relaxed in r²SCAN+rVV10 before its lowest atoms were held. For this record DFT relaxed all but the 24 held atoms of the slab's 108 (Ca₃₆F₇₂), in a periodic cell of 13.27 by 13.27 Å at 60° (1.52 nm²) that is 27.5 Å high.", "dft": "Plane-wave PAW DFT, with a cutoff of 570 eV (around which the plane waves fade out), the Γ point alone, Gaussian smearing of 0.02 eV and a dipole correction. Each gas is one molecule in a box, at the same cutoff. Structures were converged on r²SCAN+rVV10's own forces, to 0.03 eV/Å unless a doubt says otherwise, by our optimiser, in which a learned potential only chooses the next point. Each energy is then a single point with a search for lower electronic states, magnetic ones included. The values in HSE06-D3(BJ), rev-vdW-DF2, RPBE and ωB97M-V are such single points on r²SCAN+rVV10's structures, and not those methods' own minima or saddles. RPBE has no dispersion term, so can put a state that dispersion binds, as it does a large adsorbed molecule, far too high.", "search": "Paths were searched with the potential PET-MAD (PET-MAD-S 1.6, learned from r²SCAN without spin), with D3(BJ) added. From 64 choices of reacting atoms it relaxed 237 poses with the bonds half made, tried to climb from 38 of them to saddles, and drove the bonds from 20 other starts, and found 22 paths, repeats included. The choices were of these sorts: Si goes to a bridging F of the same Ca atom; Si goes to a bridging F that isn't bonded to that Ca atom. 2 of the lowest paths were then tried in DFT. The record gives one that runs downhill from the gas if there is one, and otherwise the lowest, preferring those without side reactions. Each saddle has a negative curvature in DFT, and was followed down on both sides. A lower path, or another reaction altogether, may exist. Any barrier between the gas and the path's start wasn't searched for in DFT. Where a path's products lie above its saddle, it was ranked mostly by their energy in the potential. The potential also searched for deeper bound states, from about 30 starts in which the ligand had already passed. By the potential, none was deep enough for its rise to the products to exceed the path's largest.", "zero_point_terms": "They are harmonic, from the vibrations of 12 atoms at and around the reacting bonds, with all the others held. None is given for a value whose free molecule isn't wholly among those atoms.", "warnings": "The optimiser's points go through the program's interface for dynamics, which can warn of a trajectory's energy whenever the search jumps to an unrelated structure. A real change of electronic state at a given structure shows against its single point, and is then listed as a doubt."}, "known_errors": ["This sort missed our check against the temperatures at which chlorosilanes begin to exchange Cl for F on fluoride powders, which tests only an order. Over 14 cases, the path's highest point over the free reagent in r²SCAN+rVV10 put 16 of 22 like pairs (73%) in the measured order, where the mark was 75% and chance gives 50%. No other reagent or sort of surface was tested. Si(CH₃)₄, which doesn't react, lay above SiCl₄ on 5 of the 5 fluorides that have both values, where the mark was 5 of 6. No single step's measured barrier was found.", "A search with twice the effort and another seed led DFT to a highest saddle or a product over 0.1 eV lower in 8 of 28 repeated cases (by up to 1.19 eV), and to another sort of outcome in 3. On bare oxides alone, it found a lower one in 4 of 7. A finer k-mesh changed 14 cases' energies by 0.003 eV on average (0.4% of their mean size), and by at most 0.01.", "Molecules and crystals passed our check of the changes between like cases, against measured or tabulated enthalpies, which include the vibrations that these energies lack. r²SCAN+rVV10's mean errors, with their shares of the enthalpies' mean size, were 0.17 eV (5%) for 19 sublimations of halides, 0.10 eV (9%) for 13 gaseous dimers and adducts, 0.31 eV (33%) for 9 gas reactions that each exchange two to four F for Cl (half of it from InF₃ alone) and 0.33 eV (35%) for 4 reactions that form gaseous acetylacetonates. In the first two groups its values mostly lie above the enthalpies. On r²SCAN+rVV10's structures the four shares were 4, 8, 50 and 52% in HSE06-D3(BJ); 11, 10, 39 and 46% in rev-vdW-DF2; 43, 42, 41 and 53% in RPBE; 4, 5, 35 and 24% in ωB97M-V.", "Energies are electronic ones, extrapolated to no smearing, with no zero-point, thermal or entropy terms and no spin–orbit coupling. They hold for this slab and coverage, and the slab's size wasn't varied for this case."], "doubts": ["Some of these results are doubtful; see the notes after them."], "reacting_bonds": {"site_and_mechanism": "Si goes to a bridging F of the same Ca atom", "bonds_to_form": ["C110–Ca16", "Si109–F87"], "bonds_to_break": ["Si109–C110"], "bonds_free_to_break_or_stay": ["F87–Ca16", "F87–Ca24", "F87–Ca34"]}, "outcome": "One saddle was found on the path.", "values": [{"quantity": "barrier", "definition": "The energy of the saddle less that of the path's start.", "eV": {"r²SCAN+rVV10": 2.52, "HSE06-D3(BJ)": 2.56, "rev-vdW-DF2": 2.57, "RPBE": 2.84, "ωB97M-V": 2.56}, "agreement": "The slab's 4 methods with dispersion span 0.05 eV, or 2% of r²SCAN+rVV10's value.", "zero_point_term_to_add_eV": {"r²SCAN+rVV10": -0.05}}, {"quantity": "saddle's energy from the gas", "definition": "The energy of the saddle less that of the reactants apart. It's negative where the saddle lies below the gas's level.", "eV": {"r²SCAN+rVV10": 2.17, "HSE06-D3(BJ)": 2.09, "rev-vdW-DF2": 2.3, "RPBE": 3.07, "ωB97M-V": 2.23}, "agreement": "The slab's 4 methods with dispersion agree on the sign, and span 0.21 eV, or 10% of r²SCAN+rVV10's value. RPBE, without dispersion, has the same sign as r²SCAN+rVV10."}, {"quantity": "reverse barrier", "definition": "The energy of the saddle less that of the path's end.", "eV": {"r²SCAN+rVV10": 1.17, "HSE06-D3(BJ)": 1.15, "rev-vdW-DF2": 1.11, "RPBE": 1.03, "ωB97M-V": 1.22}, "agreement": "The slab's 4 methods with dispersion span 0.11 eV, or 9% of r²SCAN+rVV10's value.", "zero_point_term_to_add_eV": {"r²SCAN+rVV10": 0.02}}, {"quantity": "largest rise", "definition": "Each method's own largest rise from one state to a later one, between the reactants and the products, among the states that it calculated. In r²SCAN+rVV10 it's from the path's start to the saddle.", "eV": {"r²SCAN+rVV10": 2.52, "HSE06-D3(BJ)": 2.56, "rev-vdW-DF2": 2.57, "RPBE": 3.07, "ωB97M-V": 2.56}, "agreement": "The slab's 4 methods with dispersion span 0.05 eV, or 2% of r²SCAN+rVV10's value.", "zero_point_term_to_add_eV": {"r²SCAN+rVV10": -0.05}}, {"quantity": "adsorption energy", "definition": "The energy of the path's start less that of the reactants apart. It's negative where the gas binds, before it reacts. Only places near the reacting sites were searched.", "eV": {"r²SCAN+rVV10": -0.35, "HSE06-D3(BJ)": -0.47, "rev-vdW-DF2": -0.27, "RPBE": 0.23, "ωB97M-V": -0.34}, "agreement": "The slab's 4 methods with dispersion agree on the sign, and span 0.20 eV, or 57% of r²SCAN+rVV10's value. RPBE, without dispersion, has the opposite sign to r²SCAN+rVV10."}, {"quantity": "reaction energy", "definition": "The energy of the products apart less that of the reactants apart. It's negative where the step releases energy. The surface after was relaxed from this path's end, and may not be in its lowest form.", "eV": {"r²SCAN+rVV10": 1.51, "HSE06-D3(BJ)": 1.5, "rev-vdW-DF2": 1.55, "RPBE": 1.64, "ωB97M-V": 1.5}, "agreement": "The slab's 4 methods with dispersion agree on the sign, and span 0.05 eV, or 3% of r²SCAN+rVV10's value. RPBE, without dispersion, has the same sign as r²SCAN+rVV10."}, {"quantity": "reaction energy before anything leaves", "definition": "The energy of the path's end less that of the reactants apart.", "eV": {"r²SCAN+rVV10": 0.99, "HSE06-D3(BJ)": 0.94, "rev-vdW-DF2": 1.19, "RPBE": 2.03, "ωB97M-V": 1.0}, "agreement": "The slab's 4 methods with dispersion agree on the sign, and span 0.25 eV, or 25% of r²SCAN+rVV10's value. RPBE, without dispersion, has the same sign as r²SCAN+rVV10."}, {"quantity": "desorption energy of what leaves", "definition": "The energy of the products apart less that of the path's end. It includes the surface's relaxation afterwards, and no barrier to it was searched for.", "eV": {"r²SCAN+rVV10": 0.52, "HSE06-D3(BJ)": 0.56, "rev-vdW-DF2": 0.36, "RPBE": -0.4, "ωB97M-V": 0.5}, "agreement": "The slab's 4 methods with dispersion agree on the sign, and span 0.20 eV, or 38% of r²SCAN+rVV10's value. RPBE, without dispersion, has the opposite sign to r²SCAN+rVV10."}], "rate_constants": {"about": "log₁₀ of rates in s⁻¹ over one saddle at one site, by harmonic transition-state theory. Each takes its method's energies, and r²SCAN+rVV10's quantum vibrations of the atoms that the zero-point terms cover, with those under 50 cm⁻¹ raised to that. The spread is that of the methods with dispersion. It isn't the whole error, since tunnelling, other paths, anharmonic motion and the other atoms' entropy are left out. None is given where a barrier is too low for the theory, or from a molecule that the method binds by under 3kT. They haven't been checked against measurements, and aren't rates of growth or etching.", "tables": [{"of": "From the path's start over the saddle. The molecule can desorb instead, so this doesn't rank gases by how readily they react.", "rates": [{"celsius": 150, "log10_per_second": {"r²SCAN+rVV10": -16.7, "HSE06-D3(BJ)": -17.1, "rev-vdW-DF2": -17.3, "RPBE": null, "ωB97M-V": -17.2}, "spread_in_decades": 0.6}, {"celsius": 250, "log10_per_second": {"r²SCAN+rVV10": -11.0, "HSE06-D3(BJ)": -11.4, "rev-vdW-DF2": -11.5, "RPBE": null, "ωB97M-V": -11.4}, "spread_in_decades": 0.5}, {"celsius": 350, "log10_per_second": {"r²SCAN+rVV10": -7.2, "HSE06-D3(BJ)": -7.4, "rev-vdW-DF2": -7.5, "RPBE": null, "ωB97M-V": -7.5}, "spread_in_decades": 0.3}]}, {"of": "Backwards from the path's end over the saddle. The molecule can desorb instead, so this doesn't rank gases by how readily they react.", "rates": [{"celsius": 150, "log10_per_second": {"r²SCAN+rVV10": -1.8, "HSE06-D3(BJ)": -1.5, "rev-vdW-DF2": -1.1, "RPBE": null, "ωB97M-V": -2.4}, "spread_in_decades": 1.3}, {"celsius": 250, "log10_per_second": {"r²SCAN+rVV10": 0.9, "HSE06-D3(BJ)": 1.2, "rev-vdW-DF2": 1.5, "RPBE": null, "ωB97M-V": 0.4}, "spread_in_decades": 1.1}, {"celsius": 350, "log10_per_second": {"r²SCAN+rVV10": 2.8, "HSE06-D3(BJ)": 3.0, "rev-vdW-DF2": 3.2, "RPBE": null, "ωB97M-V": 2.4}, "spread_in_decades": 0.8}]}]}, "states": {"about": "All of these are r²SCAN+rVV10's, unless a key names another method. An atom's number is its place in the cell, and a bonded neighbour is any atom within about 1.3 times the sum of the covalent radii, which at a saddle can be a mere contact. Energies count from the surface before the step, with any arriving gas far away. An imaginary wavenumber is from DFT's curvature along a direction that the optimiser's model gave, so its size is a lower limit. Stiff vibrations are the harmonic ones above 1300 cm⁻¹, of the atoms around the reacting bonds alone. A slab's gap and edges are those of the whole thin slab at its k-points, surface states and underside included, so they aren't the material's own. Where a molecule has no bound empty level, its LUMO is a state of its box. The dipole is the whole cell's, and is positive where its positive end is on top.", "in_order": [{"state": "the surface before the step", "is": "a minimum", "lengths_Å": {"F87–Ca16": 2.35, "F87–Ca24": 2.35, "F87–Ca34": 2.35}, "bonded_neighbours_Å": {"Ca16": "F64 2.33, F96 2.35, F65 2.35, F86 2.35, F84 2.35, F67 2.35, F87 2.35", "Ca24": "F38 2.33, F67 2.34, F89 2.35, F49 2.35, F45 2.35, F85 2.35, F87 2.35", "Ca34": "F73 2.33, F45 2.35, F84 2.35, F87 2.35, F71 2.35, F88 2.35, F95 2.35", "F87": "Ca34 2.35, Ca16 2.35, Ca24 2.35"}, "bader_charges_e": {"Ca16": 1.7, "Ca24": 1.7, "Ca34": 1.7, "F87": -0.86}, "gap_eV": {"r²SCAN+rVV10": 7.54, "HSE06-D3(BJ)": 8.63}, "band_edges_from_the_vacuum_eV": {"r²SCAN+rVV10": {"highest_filled": -8.5, "lowest_empty": -0.96}, "HSE06-D3(BJ)": {"highest_filled": -9.56, "lowest_empty": -0.93}}, "dipole_e_Å": 0.03}, {"state": "the arriving gas", "is": "a molecule of SiC₄H₁₂", "lengths_Å": {"Si109–C110": 1.87}, "stiff_vibrations_per_cm": [1454, 1456, 3019, 3096, 3097], "bonded_neighbours_Å": {"Si109": "C118 1.87, C122 1.87, C110 1.87, C114 1.87", "C110": "H111 1.09, H113 1.09, H112 1.09, Si109 1.87"}, "bader_charges_e": {"Si109": 2.94, "C110": -0.72}, "homo_lumo_gap_eV": {"r²SCAN+rVV10": 7.08, "HSE06-D3(BJ)": 7.36}}, {"state": "the path's start", "is": "a minimum", "energy_eV": -0.35, "lengths_Å": {"C110–Ca16": 4.98, "Si109–F87": 4.61, "Si109–C110": 1.88, "F87–Ca16": 2.34, "F87–Ca24": 2.34, "F87–Ca34": 2.38}, "stiff_vibrations_per_cm": [1451, 1481, 3005, 3085, 3097], "bonded_neighbours_Å": {"Ca16": "F64 2.32, F87 2.34, F96 2.34, F84 2.35, F67 2.35, F65 2.35, F86 2.35", "Ca24": "F38 2.33, F49 2.34, F87 2.34, F89 2.35, F45 2.35, F67 2.35, F85 2.35", "Ca34": "F73 2.34, F88 2.35, F45 2.35, F95 2.35, F84 2.36, F71 2.36, F87 2.38", "F87": "Ca16 2.34, Ca24 2.34, Ca34 2.38", "Si109": "C122 1.87, C118 1.87, C114 1.88, C110 1.88", "C110": "H113 1.09, H111 1.09, H112 1.09, Si109 1.88"}, "bader_charges_e": {"Ca16": 1.7, "Ca24": 1.7, "Ca34": 1.7, "F87": -0.85, "Si109": 2.94, "C110": -0.74, "sum over the atoms from the gas": 0.01}, "gap_eV": {"r²SCAN+rVV10": 6.4, "HSE06-D3(BJ)": 7.02}, "dipole_e_Å": 0.12}, {"state": "the saddle", "is": "a saddle", "energy_eV": 2.17, "lengths_Å": {"C110–Ca16": 2.83, "Si109–F87": 1.7, "Si109–C110": 2.45, "F87–Ca16": 4.71, "F87–Ca24": 2.33, "F87–Ca34": 4.71}, "angles_deg": {"Si109–C110–Ca16": 147, "F87–Ca16–C110": 28, "C110–Si109–F87": 74, "Ca16–F87–Si109": 92, "Ca24–F87–Si109": 144, "Ca34–F87–Si109": 84}, "imaginary_wavenumber_per_cm": 538, "stiff_vibrations_per_cm": [1392, 1451, 3079, 3246, 3255], "bonded_neighbours_Å": {"Ca16": "F65 2.31, F96 2.31, F64 2.33, F86 2.34, F84 2.34, F67 2.35, H113 2.48, C110 2.83", "Ca24": "F49 2.28, F89 2.31, F85 2.32, F87 2.33, F67 2.36, F45 2.37, F38 2.41, H112 2.57", "Ca34": "F71 2.28, F95 2.30, F73 2.31, F88 2.32, F84 2.33, F45 2.34, H112 2.41, C110 2.99", "F87": "Si109 1.70, Ca24 2.33", "Si109": "F87 1.70, C118 1.88, C122 1.88, C114 1.90", "C110": "H112 1.08, H113 1.08, H111 1.08, Ca16 2.83, Ca34 2.99"}, "bader_charges_e": {"Ca16": 1.67, "Ca24": 1.69, "Ca34": 1.68, "F87": -0.9, "Si109": 2.98, "C110": -0.52}, "gap_eV": {"r²SCAN+rVV10": 3.35, "HSE06-D3(BJ)": 3.86}, "dipole_e_Å": -0.42, "other_bonds_since_the_reactants": "Ca16–H113, Ca24–H112 and Ca34–H112 formed"}, {"state": "the path's end", "is": "a minimum", "energy_eV": 0.99, "lengths_Å": {"C110–Ca16": 2.66, "Si109–F87": 1.63, "Si109–C110": 4.2, "F87–Ca16": 5.09, "F87–Ca24": 2.48, "F87–Ca34": 4.9}, "stiff_vibrations_per_cm": [1467, 1475, 2899, 2962, 2982], "bonded_neighbours_Å": {"Ca16": "F67 2.33, F64 2.33, F65 2.34, F96 2.35, F84 2.35, F86 2.35, C110 2.66", "Ca24": "F67 2.36, F89 2.36, F49 2.36, F45 2.36, F85 2.39, F38 2.41, F87 2.48, C110 2.83", "Ca34": "F73 2.33, F45 2.33, F71 2.34, F84 2.35, F95 2.35, F88 2.36, C110 2.66", "F87": "Si109 1.63, Ca24 2.48", "Si109": "F87 1.63, C118 1.86, C114 1.86, C122 1.86", "C110": "H112 1.10, H113 1.10, H111 1.11, Ca16 2.66, Ca34 2.66, Ca24 2.83"}, "bader_charges_e": {"Ca16": 1.68, "Ca24": 1.69, "Ca34": 1.68, "F87": -0.89, "Si109": 3.05, "C110": -0.6}, "gap_eV": {"r²SCAN+rVV10": 4.39, "HSE06-D3(BJ)": 4.93}, "dipole_e_Å": 0.28, "other_bonds_since_the_reactants": "Ca24–C110 and Ca34–C110 formed"}, {"state": "the surface after the step", "is": "a minimum", "lengths_Å": {"C110–Ca16": 2.71}, "stiff_vibrations_per_cm": [1472, 1474, 2896, 2951, 2956], "bonded_neighbours_Å": {"Ca16": "F64 2.34, F67 2.34, F84 2.34, F65 2.34, F86 2.34, F96 2.35, C110 2.71", "Ca24": "F38 2.34, F67 2.34, F45 2.34, F49 2.35, F89 2.35, F85 2.35, C110 2.70", "Ca34": "F73 2.34, F45 2.34, F84 2.34, F71 2.34, F88 2.34, F95 2.35, C110 2.71", "C110": "H112 1.11, H113 1.11, H111 1.11, Ca24 2.70, Ca16 2.71, Ca34 2.71"}, "bader_charges_e": {"Ca16": 1.68, "Ca24": 1.68, "Ca34": 1.68, "C110": -0.61}, "gap_eV": {"r²SCAN+rVV10": 4.48, "HSE06-D3(BJ)": 5.1}, "band_edges_from_the_vacuum_eV": {"r²SCAN+rVV10": {"highest_filled": -5.53, "lowest_empty": -1.05}, "HSE06-D3(BJ)": {"highest_filled": -6.12, "lowest_empty": -1.01}}, "dipole_e_Å": -0.06, "other_bonds_since_the_reactants": "Ca24–C110 and Ca34–C110 formed"}, {"state": "the leaving gas", "is": "a molecule of SiC₃H₉F", "lengths_Å": {"Si109–F87": 1.61}, "bonded_neighbours_Å": {"F87": "Si109 1.61", "Si109": "F87 1.61, C118 1.86, C114 1.86, C122 1.86"}, "bader_charges_e": {"F87": -0.88, "Si109": 3.06}, "homo_lumo_gap_eV": {"r²SCAN+rVV10": 7.31, "HSE06-D3(BJ)": 7.63}}]}, "structures": {"about": "Positions in Å of the reacting groups and the atoms that hold them, with the vacuum along +z. The minima and saddles are r²SCAN+rVV10's. The slab is periodic in its plane, so two bonded atoms may be printed a cell apart.", "the path's start": "Ca16 9.95 9.57 13.03; Ca24 13.27 7.65 13.04; Ca34 13.27 11.49 13.07; F38 13.27 7.66 10.71; F45 14.37 9.58 12.26; F49 14.37 5.75 12.25; F64 9.95 9.58 10.71; F65 7.73 9.57 12.25; F67 11.05 7.65 12.25; F71 14.39 13.41 12.25; F73 13.27 11.49 10.72; F84 11.06 11.49 12.27; F85 15.48 7.66 13.84; F86 8.84 7.65 13.85; F87 12.15 9.55 13.84; F88 15.49 11.49 13.84; F89 12.16 5.74 13.84; F95 12.17 13.44 13.80; F96 8.83 11.47 13.84; Si109 11.53 12.35 17.46; C110 10.23 13.21 16.42; H111 10.68 14.04 15.86; H112 9.77 12.50 15.72; H113 9.43 13.62 17.04; C114 12.91 11.71 16.36; H115 12.52 10.95 15.67; H116 13.36 12.52 15.80; H117 13.70 11.23 16.95; C118 10.74 10.89 18.34; H119 11.47 10.36 18.95; H120 9.92 11.21 18.99; H121 10.34 10.18 17.62; C122 12.22 13.55 18.71; H123 13.00 13.09 19.32; H124 12.67 14.42 18.22; H125 11.44 13.92 19.38", "the saddle": "Ca16 9.87 9.61 13.04; Ca24 13.34 7.50 13.14; Ca34 13.28 11.61 13.02; F38 13.29 7.62 10.74; F45 14.22 9.57 12.37; F49 14.40 5.68 12.26; F64 9.93 9.58 10.71; F65 7.70 9.58 12.24; F67 11.13 7.76 12.34; F71 14.38 13.45 12.24; F73 13.28 11.51 10.72; F84 11.09 11.46 12.26; F85 15.58 7.64 13.75; F86 8.83 7.67 13.82; F87 13.36 7.58 15.47; F88 15.47 11.51 13.80; F89 12.13 5.64 13.77; F95 12.16 13.44 13.83; F96 8.81 11.51 13.82; Si109 13.11 8.60 16.80; C110 11.98 9.69 14.92; H111 11.57 10.62 15.30; H112 12.95 9.69 14.44; H113 11.36 8.81 14.86; C114 14.11 7.45 17.93; H115 13.67 6.45 17.99; H116 15.14 7.34 17.59; H117 14.15 7.84 18.95; C118 11.41 8.55 17.61; H119 11.48 8.28 18.66; H120 10.87 9.49 17.51; H121 10.81 7.78 17.12; C122 14.13 10.18 16.90; H123 14.74 10.21 17.81; H124 14.81 10.25 16.05; H125 13.50 11.08 16.88", "the path's end": "Ca16 9.93 9.58 13.05; Ca24 13.28 7.64 13.15; Ca34 13.26 11.51 13.04; F38 13.27 7.65 10.74; F45 14.33 9.57 12.30; F49 14.38 5.74 12.28; F64 9.94 9.57 10.71; F65 7.72 9.58 12.25; F67 11.08 7.70 12.30; F71 14.37 13.42 12.25; F73 13.27 11.49 10.71; F84 11.06 11.48 12.25; F85 15.59 7.66 13.77; F86 8.83 7.66 13.84; F87 13.74 7.34 15.57; F88 15.48 11.50 13.84; F89 12.12 5.69 13.82; F95 12.16 13.42 13.84; F96 8.83 11.50 13.84; Si109 14.99 7.47 16.61; C110 12.06 9.73 14.62; H111 11.45 10.60 14.93; H112 12.99 9.88 15.19; H113 11.60 8.89 15.17; C114 16.12 6.01 16.36; H115 15.60 5.18 15.87; H116 17.00 6.28 15.76; H117 16.49 5.64 17.32; C118 14.15 7.39 18.27; H119 14.88 7.47 19.08; H120 13.44 8.21 18.38; H121 13.61 6.45 18.40; C122 15.85 9.11 16.38; H123 16.05 9.58 17.35; H124 16.81 8.98 15.87; H125 15.24 9.81 15.81"}, "notes_on_the_results": {"doubts": ["The highest saddle lies 1.0 eV above the top of the potential's best path. Either the potential is that far off here, or DFT has lost a lower route."]}, "run_times": ["search for a molecule's low forms with the learned potential OrbMol-v2, 2 runs (14 to 17 atoms): 22 to 34 s each on 8 vCPUs (AMD EPYC).", "search for the step's paths with the learned potential PET-MAD and D3(BJ) (125 atoms): 8,445 s on 16 vCPUs (AMD EPYC).", "r²SCAN+rVV10 relaxation, with the learned potential PET-MAD choosing the steps, 5 runs (108 to 125 atoms): 29 to 288 s each on 16 vCPUs (AMD EPYC, Intel Xeon).", "r²SCAN+rVV10 single point, with a search for lower electronic states, 8 runs (108 to 125 atoms): 61 to 131 s each on 16 vCPUs (AMD EPYC, Intel Xeon).", "r²SCAN+rVV10 relaxation of a molecule in the DFT code, with the learned potential PET-MAD choosing the steps, 3 runs (14 to 17 atoms): 24 to 113 s each on 8 vCPUs (AMD EPYC, Intel Xeon).", "r²SCAN+rVV10 single point of a molecule in the DFT code, with a search for lower electronic states, 5 runs (14 to 17 atoms): 28 to 169 s each on 8 vCPUs (AMD EPYC, Intel Xeon).", "r²SCAN+rVV10 search for saddles and their ends in the DFT code, with the learned potential PET-MAD choosing the steps (125 atoms): 1,374 s on 16 vCPUs (AMD EPYC).", "rev-vdW-DF2 single point of a molecule in the DFT code, with a search for lower electronic states, 4 runs (14 to 17 atoms): 20 to 61 s each on 8 vCPUs (AMD EPYC, Intel Xeon).", "RPBE single point of a molecule in the DFT code, with a search for lower electronic states, 4 runs (14 to 17 atoms): 11 to 31 s each on 8 vCPUs (AMD EPYC, Intel Xeon).", "HSE06-D3(BJ) single point of a molecule in the DFT code, with a search for lower electronic states, 3 runs (14 to 17 atoms): 30 to 71 s each on 8 vCPUs (AMD EPYC, Intel Xeon).", "ωB97M-V single point of a molecule in the DFT code, with a search for lower electronic states, 2 runs (14 to 17 atoms): 81 to 212 s each on 8 vCPUs (AMD EPYC, Intel Xeon).", "rev-vdW-DF2 single point, with a search for lower electronic states, 2 runs (108 to 111 atoms): 33 to 50 s each on 16 vCPUs (AMD EPYC).", "RPBE single point, with a search for lower electronic states, 2 runs (108 to 111 atoms): 28 to 36 s each on 16 vCPUs (AMD EPYC).", "HSE06-D3(BJ) single point, with a search for lower electronic states, 2 runs (108 to 111 atoms): 13 to 17 s each on one H100.", "ωB97M-V single point, with a search for lower electronic states, 2 runs (108 to 111 atoms): 35 to 43 s each on one H200.", "rev-vdW-DF2 single points on 4 structures in the DFT code, with a search for lower electronic states (125 atoms): 257 s on 16 vCPUs (AMD EPYC).", "RPBE single points on 4 structures in the DFT code, with a search for lower electronic states (125 atoms): 440 s on 16 vCPUs (Intel Xeon).", "HSE06-D3(BJ) single points on 4 structures in the DFT code, with a search for lower electronic states (125 atoms): 102 s on one H100.", "ωB97M-V single points on 4 structures in the DFT code, with a search for lower electronic states (125 atoms): 178 s on one H100.", "r²SCAN+rVV10 force constants by finite differences in the DFT code, 5 runs (108 to 125 atoms): 281 to 1,013 s each on 16 vCPUs (AMD EPYC).", "r²SCAN+rVV10 force constants by finite differences in the DFT code, 2 runs (14 to 17 atoms): 214 to 383 s each on 8 vCPUs (AMD EPYC, Intel Xeon).", "search for bound states with the learned potential PET-MAD and D3(BJ) (125 atoms): 344 s on 16 vCPUs (Intel Xeon).", "search for low forms with the learned potential PET-MAD and D3(BJ) (111 atoms): 1,068 s on 16 vCPUs (AMD EPYC).", "r²SCAN+rVV10 relaxation of a molecule in the DFT code, with the learned potential OrbMol-v2 choosing the steps, 2 runs (14 to 17 atoms): 19 to 21 s each on 16 vCPUs (AMD EPYC).", "HSE06-D3(BJ) single point of a molecule in the DFT code, with a search for lower electronic states (17 atoms): 10 s on one H200.", "ωB97M-V single point of a molecule in the DFT code, with a search for lower electronic states, 2 runs (14 to 17 atoms): 18 s each on one H200.", "a run of the DFT code that needed more memory (14 atoms): 55 s on 8 vCPUs (AMD EPYC)."]}